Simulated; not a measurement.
{"formula": "NaLiFe(PO4)F", "space_group": "Pnma", "property": "orbital make-up of the electronic states", "method": {"name": "r²SCAN+U (U = 2.5 eV on Fe), with Löwdin's projections of the states", "program": "our DFT code", "known_error": "In our tests on eleven compounds of Cr to Ni, VASP's U, which acts on other orbitals than our DFT code's, gave the d states 1 to 9 points more of the valence edge, in one made the lowest empty state another band's, and moved the d states' centre up by up to 0.4 eV and the anion's p down by up to 0.6 in the five where those were compared, while another choice of orbitals often changes a share by 10 to 60% of itself."}, "notes": ["Our DFT code projects the states on free atoms' orbitals, made orthogonal by Löwdin's method, and our own script averages over energy, so counts and shares are approximate.", "A shell's centre is the mean energy of the middle 80% of its filled states, over all its element's atoms, and its marks are the means around their 10% and 90% points. Its count includes its share of the bonds, so a formally empty shell has one too.", "What a shell has below the lowest energy that is counted, as in the 2s bands of N, O and F, is left out, so its count can be short.", "Energies are from the valence-band top, and states are counted down to −12 eV. A shell may have gaps between its marks, so its centre is a mean and needn't be a level. Weight in a distant band can pull a mark far out, and the centre too.", "The U lowers the filled states of the shell that it acts on and raises the empty ones, so these figures depend on its size.", "The shares of the highest filled and the lowest empty state are means over any states that are degenerate with them. Those within 0.3 eV can differ, since a flatter band nearby can outweigh that state.", "The rest of the states lies in shells that aren't named, such as most elements' outer s, or in no orbital, as between the atoms. Most metals' empty p shells aren't projected on, so their neighbours' counts and shares take in part of that weight.", "The remaining notes are on the crystal's structure and ground state.", "In our tests on oxides, the gap in r²SCAN with a U missed measured ones by 0.5 eV on average, and was about as often too wide as too narrow.", "r²SCAN+U can choose the wrong magnetic order, or give one to a crystal that really has none."], "caution": "The crystal's structure or ground state is in some doubt; see the notes after the results.", "values": {"filled_shells": {"Fe 3d": {"electrons_per_atom": 6.2, "centre_eV": -3.54, "lower_mark_eV": -6.5, "upper_mark_eV": -0.6}, "P 3p": {"electrons_per_atom": 1.1, "centre_eV": -7.01, "lower_mark_eV": -7.9, "upper_mark_eV": -4.6}, "O 2p": {"electrons_per_atom": 5.1, "centre_eV": -4.77, "lower_mark_eV": -8.1, "upper_mark_eV": -2.5}, "F 2p": {"electrons_per_atom": 5.8, "centre_eV": -5.44, "lower_mark_eV": -6.6, "upper_mark_eV": -3.8}}, "shares_within_0.3_eV_of_the_valence_band_top_percent": {"Fe 3d": 95, "O 2p": 2, "F 2p": 2}, "shares_within_0.3_eV_of_the_conduction_band_bottom_percent": {"Fe 3d": 94, "O 2p": 2, "F 2p": 1, "the rest": 3}, "shares_of_the_highest_filled_state_percent": {"Fe 3d": 97, "O 2p": 2, "F 2p": 1}, "shares_of_the_lowest_empty_state_percent": {"Fe 3d": 92, "O 2p": 2, "F 2p": 1, "P 3p": 1, "the rest": 4}}, "structure": {"cell": {"a": 10.994, "b": 6.339, "c": 11.409}, "sites": [["Na", "8d", 0.2247, 0.0074, 0.1513], ["Li", "4c", 0.272, 0.25, 0.9088], ["Li", "4c", 0.4449, 0.25, 0.268], ["Fe", "4a", 0, 0, 0], ["Fe", "4b", 0, 0, 0.5], ["P", "4c", 0.042, 0.25, 0.7581], ["P", "4c", 0.2458, 0.25, 0.42], ["O", "4c", 0.1812, 0.25, 0.7591], ["O", "4c", 0.2659, 0.25, 0.2888], ["O", "4c", 0.3719, 0.25, 0.4833], ["O", "4c", 0.4917, 0.25, 0.8685], ["O", "8d", 0.0065, 0.5483, 0.179], ["O", "8d", 0.1791, 0.0495, 0.462], ["F", "4c", 0.1325, 0.25, 0.0269], ["F", "4c", 0.4355, 0.25, 0.1083]], "relaxed_in": "r²SCAN+U (U = 2.5 eV on Fe)", "starting_structure": "a calculated one from the Materials Project"}, "ground_state": {"method": "r²SCAN+U", "program": "our DFT code", "energy_above_hull_meV_per_atom": 4, "magnetic_order": "ferrimagnetic"}, "notes_on_the_results": {"notes": ["The remaining notes are on the crystal's structure and ground state.", "Its opposed Fe moments are equal, as in an antiferromagnet, and it counts as ferrimagnetic only because no symmetry relates their sites.", "In rougher runs, whose k-points may differ, another magnetic order lies only 1.9 meV per Fe above the one that is given, and has a gap in r²SCAN+U that is about 0.4 eV wider.", "The electrons with a U may settle in several states, and this is the lowest that a search found in this cell."]}, "run_times": {"this_property": ["Our DFT code, r²SCAN+U single point with density of states (72 atoms, 36 k-points, 225-point k-mesh for the density of states, spin-polarised): 14 min on 16 vCPUs (AMD EPYC)."]}}